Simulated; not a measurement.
{"material": "amorphous Fe₇₈P₁₃Nb₉", "nominal_atomic_percent": {"Fe": 78.0, "Nb": 9.0, "P": 13.0}, "how_its_cells_were_made": "The learned potential PET-OMat-S 1.0 cooled 4 melts of about 100 atoms (starting temperature 1800 to 1900 K) at 20 to 21 K/ps, with its pressure corrected to DFT's, to 45% of their starting temperature, and then to 300 K in a few ps. VASP, in r²SCAN at one k-point, with collinear spin from a ferromagnetic start, then relaxed each glass's atoms and volume at 0 K. So fast a quench leaves more disorder than a real glass has, and the composition may really crystallise or unmix.", "cell": "Number 1 of 4. One cell's values scatter about the glass's.", "atoms_in_the_cell": {"Fe": 78, "Nb": 9, "P": 13}, "structure": {"method": "A learned potential's quench, relaxed in r²SCAN by VASP.", "cubic_cell_side_angstrom": 10.781, "positions_angstrom": {"Fe": [[7.53, 7.75, 0.18], [6.81, 4.35, 5.33], [3.42, 2.6, 7.59], [2.56, 4.04, 9.37], [7.64, 3.71, 10.03], [8.75, 10.3, 7.28], [2.4, 7.54, 4.05], [0.36, 9.52, 0.43], [2.17, 4.75, 1.16], [6.79, 5.44, 0.58], [4.11, 8.55, 2.53], [8.53, 10.35, 0.85], [5.43, 2.28, 3.95], [6.24, 6.46, 6.74], [1.82, 1.58, 6.04], [3.45, 9.75, 0.14], [9.15, 6.15, 9.28], [1.55, 1.66, 8.74], [0.68, 3.5, 5.04], [0.75, 9.87, 8.76], [6.22, 10.3, 7.3], [6.8, 4.69, 2.92], [3.43, 3.35, 5.13], [4.92, 10.51, 3.5], [10.26, 1.58, 7.62], [5.82, 6.96, 2.16], [9.1, 4.87, 3.85], [7.05, 4.03, 7.69], [0.62, 7.49, 9.4], [4.57, 0.78, 5.88], [2.71, 9.9, 5.02], [6.29, 1.25, 10.77], [5.2, 3.78, 9.58], [9.4, 9.69, 4.97], [7.75, 2.52, 3.97], [4.39, 5.5, 0.35], [5.02, 8.27, 8.06], [5.82, 9.71, 1.09], [3.79, 1.55, 9.92], [0.15, 6.44, 2.7], [6.7, 0.8, 2.36], [4.71, 5.61, 4.53], [7.08, 0.09, 4.92], [9.88, 7.58, 0.67], [0.08, 1.02, 1.71], [10.37, 9.04, 2.67], [2.09, 5.02, 3.76], [8.63, 5.98, 6.54], [3.77, 6.23, 8.87], [1.82, 2.56, 3.07], [10.39, 0.85, 10.2], [5.65, 1.7, 8.35], [9.53, 1.23, 5.43], [0.16, 3.94, 2.1], [0.55, 10.38, 6.51], [2.38, 5.12, 6.46], [0.32, 5.95, 5.33], [9.1, 5.12, 1.02], [8.97, 0.39, 3.14], [9.19, 3.58, 5.92], [0.72, 3.75, 7.49], [6.05, 3.11, 1.38], [8.33, 6.79, 2.38], [5.13, 7.76, 10.52], [4.22, 4.07, 2.73], [7.54, 8.48, 5.94], [9.33, 7.36, 4.51], [1.83, 2.34, 0.65], [0.59, 0.41, 4.11], [6.36, 5.99, 9.09], [7.67, 7.91, 8.27], [10.0, 8.12, 7.05], [7.48, 1.75, 6.58], [4.69, 4.64, 7.29], [4.22, 1.29, 1.74], [9.37, 9.05, 9.53], [7.13, 9.83, 9.65], [7.03, 6.61, 4.44]], "Nb": [[10.6, 3.44, 10.17], [8.23, 1.37, 9.17], [2.1, 7.52, 0.92], [2.05, 7.99, 7.0], [8.58, 2.45, 1.36], [2.21, 10.29, 2.33], [3.27, 10.53, 7.76], [7.4, 9.0, 3.13], [4.97, 8.74, 5.36]], "P": [[2.79, 8.32, 9.36], [3.85, 3.3, 0.57], [5.05, 10.41, 9.5], [0.4, 6.1, 7.6], [0.6, 8.57, 4.93], [3.61, 6.27, 2.48], [5.44, 2.8, 6.3], [1.82, 0.34, 10.6], [0.39, 5.75, 0.23], [3.22, 1.16, 4.05], [9.17, 3.64, 8.2], [4.01, 6.69, 6.43], [10.04, 2.47, 3.53]]}}, "density": {"method": "The volume that VASP's r²SCAN gave after the learned potential's quench.", "known_error": "Against 31 measured amorphous metals it was 3% high on average, and its root-mean-square error in a change was 9%.", "g_per_cm3": 7.41}}